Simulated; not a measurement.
{"formula": "Mn6Co5Ge", "space_group": "Cmmm", "property": "orbital make-up of the electronic states", "method": {"name": "r²SCAN, with Löwdin's projections of the states", "program": "our DFT code", "known_error": "In our tests on 61 crystals, our DFT code and VASP agreed within 0.05 eV on a centre and 1 point on a share nine times in ten, but another choice of orbitals often changes a share by 10 to 60% of itself, and typically moves a centre by 0.1 eV, or by 0.3 for an early metal's d and 0.7 for a metal's p."}, "notes": ["Our DFT code projects the states on free atoms' orbitals, made orthogonal by Löwdin's method, and our own script averages over energy, so counts and shares are approximate.", "A shell's centre is the mean energy of the middle 80% of its filled states, over all its element's atoms, and its marks are the means around their 10% and 90% points. Its count includes its share of the bonds, so a formally empty shell has one too.", "Energies are from the Fermi level, and states are counted down to −12 eV, or −17 for Ge 4s and Ge 4p. A shell may have gaps between its marks, so its centre is a mean and needn't be a level. Weight in a distant band can pull a mark far out, and the centre too.", "Densities of states are of both spins, and are converged to about 5%, except beside narrow peaks and in dips. Those at the Fermi level are averaged over about 0.1 eV, so beside a steep edge they take in its tail.", "The rest of the states lies in shells that aren't named, such as most elements' outer s, or in no orbital, as between the atoms. Most metals' empty p shells aren't projected on, so their neighbours' counts and shares take in part of that weight.", "The remaining notes are on the crystal's structure and ground state.", "r²SCAN puts the magnetic metals Cr, Fe and Co too low in energy beside many of their compounds, so one that has been made can seem unstable, most of all where that element is among its competing phases.", "r²SCAN can give a metal moments that are too large, or that the real one lacks, and can choose the wrong order.", "r²SCAN's large moments on Mn made several metals' volumes over 5% too large in our tests."], "structure": {"cell": {"a": 4.089, "b": 12.277, "c": 5.793}, "sites": [["Mn", "4k", 0, 0, 0.2383], ["Mn", "8n", 0, 0.3287, 0.245], ["Co", "2b", 0.5, 0, 0], ["Co", "4i", 0, 0.1653, 0], ["Co", "4j", 0, 0.1653, 0.5], ["Ge", "2c", 0.5, 0, 0.5]], "relaxed_in": "r²SCAN", "starting_structure": "a calculated one from the Alexandria database"}, "values": {"filled_shells": {"Mn 3d": {"electrons_per_atom": 5.8, "centre_eV": -2.14, "lower_mark_eV": -4.2, "upper_mark_eV": -0.6}, "Co 3d": {"electrons_per_atom": 7.8, "centre_eV": -1.89, "lower_mark_eV": -3.8, "upper_mark_eV": -0.6}, "Ge 4s": {"electrons_per_atom": 1.5, "centre_eV": -9.77, "lower_mark_eV": -10.8, "upper_mark_eV": -4.5}, "Ge 4p": {"electrons_per_atom": 3.4, "centre_eV": -4.2, "lower_mark_eV": -6.4, "upper_mark_eV": -1.5}}, "states_at_the_fermi_level_per_eV_per_atom": 0.56, "mean_states_per_eV_per_atom_in_ranges_from_the_fermi_level": {"−1.5 to 0 eV": 1.79, "−0.3 to 0 eV": 0.79, "0 to 0.3 eV": 0.42, "0 to 1.5 eV": 0.3}, "shares_at_the_fermi_level_percent": {"Mn 3d": 47, "Co 3d": 38, "Ge 4p": 2, "the rest": 13}, "states_at_the_fermi_level_per_eV_per_atom_of_its_element": {"Mn 3d": 0.53, "Co 3d": 0.5, "Ge 4s": 0.027, "Ge 4p": 0.15}}, "ground_state": {"method": "r²SCAN", "program": "our DFT code", "energy_above_hull_meV_per_atom": 43, "magnetic_order": "ferromagnetic"}, "notes_on_the_results": {"notes": ["Within 1.5 eV of the Fermi level the density of states, per eV and atom and averaged over about 0.1 eV, is highest (2.58) at −1.40 eV. It stays above half of that from −2.08 to −0.43 eV, which reaches beyond those 1.5 eV. Within 1.5 eV of the Fermi level it is lowest (0.18) at +0.55 eV."]}, "run_times": {"this_property": ["Our DFT code, r²SCAN single point with density of states (12 atoms, 486 k-points, 3,468-point k-mesh for the density of states, spin-polarised): 3.8 min on 16 vCPUs (AMD EPYC)."]}}